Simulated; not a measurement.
{"formula": "Ba3SrSb2O9", "space_group": "P-1", "property": "point defect", "of": {"defect": "N on O's site", "site": ["O", "2i", 0.0542, 0.5641, 0.2346]}, "method": {"name": "r²SCAN supercell at one k-point, searched from several starting structures in PBEsol, corrected for its size, and set against HSE06's band edges", "program": "VASP 6.6.1, with our DFT code for the band edges and the permittivity, and pydefect 0.10.1 for the correction", "known_error": "Twenty-four acceptors' levels were 0.26 eV from measured ones on average, and mostly too deep; formation energies were 0.5 eV off for Schottky and Frenkel pairs, nearly all in halides, and a like calculation of neutral oxygen vacancies was 0.8 eV off."}, "notes": ["The remaining notes are on the crystal's structure and ground state.", "The gap in r²SCAN is typically 20 to 30% too narrow, by our tests."], "caution": "Some of these results are doubtful; see the notes after them.", "structure": {"cell": {"a": 6.114, "b": 6.118, "c": 15.173, "alpha": 90.17, "beta": 91.99, "gamma": 119.79}, "sites": [["Ba", "2i", 0.0115, 1.005, 0.2498], ["Ba", "2i", 0.3087, 0.6465, 0.9067], ["Ba", "2i", 0.3567, 0.6781, 0.5976], ["Sr", "1a", 0, 0, 0], ["Sr", "1b", 0, 0, 0.5], ["Sb", "2i", 0.3087, 0.6493, 0.344], ["Sb", "2i", 0.3591, 0.6874, 0.1562], ["O", "2i", 0.0542, 0.5641, 0.2346], ["O", "2i", 0.0815, 0.327, 0.3939], ["O", "2i", 0.1761, 0.8421, 0.3981], ["O", "2i", 0.1774, 0.3999, 0.0767], ["O", "2i", 0.2756, 0.908, 0.0906], ["O", "2i", 0.3131, 0.1996, 0.891], ["O", "2i", 0.4151, 0.2602, 0.5713], ["O", "2i", 0.4378, 0.486, 0.2544], ["O", "2i", 0.5151, 0.9468, 0.2612]], "relaxed_in": "r²SCAN", "starting_structure": "a measured one from the Crystallography Open Database"}, "values": {"stable_charges": null, "transition_levels": null, "formation_energy_with_fermi_level_at_valence_band_top_eV": null, "formation_energy_with_fermi_level_in_mid_gap_eV": null}, "ground_state": {"method": "r²SCAN", "program": "our DFT code", "energy_above_hull_meV_per_atom": 0, "magnetic_order": "none"}, "notes_on_the_results": {"notes": ["Charges from +3 to −1 were calculated, in a supercell of 90 atoms whose images lie 10.6 Å apart. There, at one mean-value k-point, away from Γ, VASP relaxed 20 defect structures with PBEsol, and then, with r²SCAN, the best at each charge that the defect held. A relaxation stops, often at its first step in the second functional, once it is predicted to gain under 4 meV more in the first or 8 meV in the second, and that gain is counted. One that runs out of steps may have up to 50 meV left. The size correction (after Kumagai and Oba) uses a static permittivity of 16 to 28 by axis. Of three sites it is on the one that is lowest at a charge of −1, by 0.50 and 0.51 eV in PBEsol. Its other charges were started only there, and on another site its levels may differ. Of the nine sites that O has, only three were calculated.", "The band edges are HSE06's, by our DFT code, 5.1 eV apart. Aligned by the mean electrostatic potential, HSE06's valence-band top lies 0.80 eV below r²SCAN's, and its conduction-band bottom 0.24 eV above r²SCAN's, whose gap is 4.09 eV with the supercell's settings. These values leave out spin–orbit coupling, which hardly changes the ground state's gap. Unless it is said below, a deep level stays put while those edges move, so its depth changes by that edge's shift.", "The defect's levels aren't settled, since at a charge of +3 a run didn't finish or didn't settle.", "The study goes on without counting those runs of the defect, so none of the numbers below is settled. As the Fermi level rises through the gap, the defect's charge goes from +3 to +2, then 0, then −1. (+3/+2) lies 1.11 eV above the valence-band top and 4.02 eV below the conduction-band bottom. (+2/0) lies 1.71 eV above the valence-band top and 3.41 eV below the conduction-band bottom. It takes more than one electron at once (negative U), and there the charge +1 lies 0.28 eV higher. (0/−1) lies 2.35 eV above the valence-band top and 2.78 eV below the conduction-band bottom. A missing state could only deepen the acceptor level.", "At a charge of −1, it has 2 Sb at 2.06 Å and 2 Ba at 2.80 to 2.89 Å, where O had 2 Sb at 2.05 to 2.11 Å and 2 Ba at 2.84 Å. At a charge of 0, with one unpaired electron and 78% of the atoms' spin on one N, it has 2 Sb at 2.13 Å and 2 Ba at 2.93 to 2.95 Å, where O had 2 Sb at 2.05 to 2.11 Å and 2 Ba at 2.84 Å. At a charge of +2, with one unpaired electron and 87% of the atoms' spin on one O and one N, it has 1 O at 1.27 Å and 2 Sb at 2.14 Å, where O had 2 Sb at 2.05 to 2.11 Å and 2 Ba at 2.84 Å (of which 2 Ba are now 5.03 to 5.28 Å away), and lies 2.6 Å off the site, and 5 O atoms have moved 0.8 to 1.0 Å off their sites. At a charge of +3, with two unpaired electrons and 80% of the atoms' spin on one N and one O, it has 1 O at 1.22 Å and 1 Sb at 2.31 Å, where O had 2 Sb at 2.05 to 2.11 Å and 2 Ba at 2.84 Å (of which 2 Ba are now 5.29 to 5.61 Å away and 1 Sb is now 2.47 Å away), and lies 2.9 Å off the site, and 5 O atoms have moved 0.8 to 1.1 Å off their sites.", "Formation energy, not settled: 2.72 eV with the Fermi level in mid-gap (−1.60 eV at the valence-band top and 0.15 eV at the conduction-band bottom), under the conditions of growth that favour the defect most, with chemical potentials, counted from the elements at 0 K, of −1.03 eV for N and −2.88 eV for O, in equilibrium with N₂ gas at 1000 K and 1 bar, solid SrO from the Materials Project and solid Ba₃Sb₂O₆ from the Materials Project. Where the energy is below zero, the defect would form until it had moved the Fermi level.", "At a charge of 0 the defect can capture an electron from the conduction-band bottom, which frees 2.78 eV. Its luminescence isn't settled, since its levels aren't, so these numbers are only for information. The atoms then move, by 4.5 amu^½ Å in mass-weighted distance, and give 1.24 eV to phonons, so the emission peaks at 1.54 eV. Of that relaxation, 0.38 eV is the correction for the cell's size, mostly for the ions' polarisation beyond it. The motion and its forces are only those within the cell. By the forces that set off that motion, the phonons' mean energy is 52 meV, and so the Huang–Rhys factor is 24. That makes the band 0.59 eV wide at half its height in the cold, and 0.68 eV at 300 K. The two states' parabolas cross 0.48 eV up, which is the classical barrier to capture without light. Any error in HSE06's gap passes into these energies.", "At a charge of +3 at least one starting structure didn't settle, or rearranged the whole cell, and is left out.", "Each charge's spin was chosen at a k-point that splits degenerate levels, and in PBEsol unless another came close there, so a higher one may be the true one. At a charge of +2 and +3 it has moved so far that it is really an interstitial beside a vacancy. Only the nearest neighbours are listed, so longer bonds may be left out."]}, "run_times": {"this_property": ["Our DFT code, r²SCAN single point (30 atoms, 24 k-points): 8 s on 16 vCPUs (Intel Xeon).", "Our DFT code, HSE06 single point with band energies (30 atoms, 12 k-points, bands at 4 k-points): 5.0 min on 16 vCPUs (Intel Xeon).", "Our DFT code, r²SCAN single point with band energies (30 atoms, 50 k-points, bands at 4 k-points): 22 s on 16 vCPUs (Intel Xeon).", "Our DFT code, r²SCAN DFPT Γ-point phonons, permittivity and Born charges with their ground state (30 atoms, 24 k-points, further k-points of its own for the field's response): 2.7 min on 16 vCPUs (AMD EPYC).", "pydefect, finite-size charge corrections, 23 runs: 2 to 3 s each on 4 vCPUs, summing to 49 s.", "Its runs, timed or not, include those on the perfect crystal, and any on an element, but not those behind its hull of competing phases."]}}